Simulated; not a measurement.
{"property": "hyperfine couplings of a paramagnetic defect, as ESR and ENDOR would see them", "host": "diamond", "formula": "C", "defect": "Mg on a site of C next to a vacancy of C", "symbol": "Mg_C–v_C", "charge": -1, "spin_S": "3/2", "method": "Every coupling is calculated by DFT, and not measured, in the plane-wave PAW program VASP 6.6.1 (a patched build), with the tensors as in Szász, Hornos, Marsman and Gali (Phys. Rev. B 88, 075202). Each is under its method's name: the screened hybrid HSE06; DD-PBE0, an unscreened hybrid with a share of 1/ε∞ = 0.173 of exact exchange (with ε∞ from r²SCAN in our DFT code); the meta-GGA r²SCAN; or the GGA PBEsol. With less exact exchange a trapped carrier tends to spread further. The cell has 216 sites, on r²SCAN's lattice from our DFT code, with the Γ point alone, a cutoff of 405 eV and the PAW files C and Mg_pv. The starting structure and the spin came from an earlier search over sites, shapes and spins, in r²SCAN and HSE06 in our DFT code. HSE06 relaxed it at that spin, aiming at forces under 0.05 eV/Å. Each method was then made self-consistent at that one structure and spin, from HSE06's orbitals. The contact term includes VASP's perturbative term for the core's polarisation at C, which VASP finds with a GGA's potential in every method. It leaves out the frozen core's polarisation at Mg. The calculation is scalar-relativistic, with no spin–orbit coupling, and so has no g shift and no orbital term. It has no vibrations either. Nuclear spins, moments and abundances are from EasySpin's table, after Stone (IAEA INDC(NDS)-0658 and 0650).", "lab_check": "For nuclei other than transition-metal guests' own, the method passed its check against 73 measured couplings of 45 centres: HSE06's median error in a coupling's size was 7%, with 65 within 30%. DD-PBE0's was 7%, r²SCAN's 10% and PBEsol's 19%. HSE06's median error in 16 measured quadrupole couplings' sizes was 8%, and 58 of 71 centres had the point group of their source's model. Signs weren't checked, and many of the measured values were read from abstracts or from others' tables. Another 8 measured centres have no finished calculation.", "known_error": "In tests in HSE06 on a few centres, the largest coupling of the atom with the most spin changed by up to 7% in a cell twice as large (5 centres, in SiC, AlN, Si₃N₄ and HfO₂), by up to 3% with a higher cutoff and finer grids (9 centres), and by under 1% when relaxed further (10). In the first two of those tests, weaker couplings changed by up to 11% and 6%. All of those were at the Γ point. For five more centres in smaller cells of InGaZnO₄, In₂O₃ and ZnO, three of them at a mean-value point, the higher cutoff and finer grids changed none by over 4%. In narrower gaps the spin reaches further, and the errors are larger: for Se⁺ in Si, in PBEsol, 512 sites on a mesh changed the nearest Si's coupling by about 20%, and a weaker one by over a factor of two. Each PAW file was tested on a few small radicals or free ions, against all-electron X2C in PySCF in the same functional, with the coupling's operator by our own code. Each isotope below has VASP's error in a for the worst test with s-like spin, and for the worst with pure p or d spin, whose a comes from polarisation alone, where there was such a test. Those errors are percentages of the all-electron HSE06 value, and a positive one lies on the side away from zero. With p or d spin, much of r²SCAN's and PBEsol's difference from HSE06 in a is this error in the core's treatment, so b and the atoms' spins compare the functionals more fairly. The field gradients weren't tested in that way. Quadrupole couplings of B, Zn, Ga, Ge and In may be somewhat off. Searching 61 defects again, with three times the random moves, found a lower state at 7 of their 183 stable charges (4%).", "definitions": "Couplings are for H = S·A·I, with the state's whole spin S, and include the sign of the isotope's magnetic moment. The isotropic part a is the contact term. The axial part b is half of the dipolar principal value of largest size, so an axial tensor has a + 2b along its axis and a − b across it. At g = 2, 28.0 MHz splits a line by 1 mT. Vzz is the electric field gradient's principal value of largest size, and η is |Vxx − Vyy|/|Vzz|. In the methods other than HSE06, b and Vzz are from the principal values whose axes lie nearest to HSE06's. An atom's spin is the net spin, in electrons, of all the space that is nearer to it than to any other atom, so a vacancy's is shared among its neighbours. The parts by angular momentum are those within its PAW sphere, which misses much of a diffuse orbital and can take in some of a neighbour's. Places are in Å from the defect's middle. They and the axes are in the Cartesian frame of the primitive cell below. A small v is a vacancy.", "notes": ["Another state, with Sz = 1/2, was relaxed too, and in HSE06 lies 0.01 eV above this one, which is too close to tell which is the ground state. That one has opposed spins, and so is a mixture of spin states, whose own energies usually lie further apart.", "In PBEsol a level is partly filled, or a filled one lies above an empty one, so there the state isn't a gapped ground state at this spin.", "A list of an atom's neighbours stops at twelve, so more can lie within its range of lengths."], "structure_in_HSE06": {"in_words": "One Mg lies about midway between a 4-fold site of C and a 4-fold site of C, both empty, with 12 C at 2.06 to 2.66 Å.", "atoms_as_element_x_y_z_spin": ["Mg 0.00 0.00 0.00 0.11", "C 1.41 -0.54 -1.40 0.24", "C -1.41 0.54 1.40 0.24", "C 0.53 -1.44 1.40 0.42", "C -0.54 1.44 -1.40 0.42", "C 1.41 1.44 0.53 0.42", "C -1.41 -1.44 -0.53 0.42"]}, "spin_on_all_atoms_by_element": {"HSE06": {"C": 2.89, "Mg": 0.11}, "DD-PBE0": {"C": 2.89, "Mg": 0.12}, "r²SCAN": {"C": 2.89, "Mg": 0.11}, "PBEsol": {"C": 2.87, "Mg": 0.13}}, "isotopes": {"²⁵Mg": {"I": "5/2", "γ/2π_MHz/T": -2.608, "Q_barn": 0.199, "natural_abundance_percent": 10.0, "tests_on_radicals": {"with s-like spin": {"all_electron_a_in_HSE06_MHz": -177, "VASP's_error_percent": {"HSE06": 0, "r²SCAN": -6, "PBEsol": 0}}, "VASP's_error_in_b_in_HSE06_percent": 1}}, "¹³C": {"I": "1/2", "γ/2π_MHz/T": 10.708, "natural_abundance_percent": 1.07, "tests_on_radicals": {"with s-like spin": {"all_electron_a_in_HSE06_MHz": 288, "VASP's_error_percent": {"HSE06": 1, "r²SCAN": 9, "PBEsol": 5}}, "with pure p spin": {"all_electron_a_in_HSE06_MHz": 83.2, "VASP's_error_percent": {"HSE06": 5, "r²SCAN": 40, "PBEsol": 19}}, "VASP's_error_in_b_in_HSE06_percent": 3}}}, "about_the_shells": "No symmetry was imposed on the runs. The approximate point group has those of the crystal's operations that keep the nearby atoms within 0.07 Å (0.2 Å in a flexible network, if its bonds match), and the main spins and their couplings within 15%, in HSE06 or on a mesh if one was run. Spins and tensors are averaged over it, since the supercell and its k-point often have less symmetry than the defect. Where they split like nuclei by more than that, the group found is too low. A shell is the nuclei of one element that lie about as far from the defect's middle and whose principal values match within about 5% of the largest, by symmetry or by chance. Its values are their mean, and its place, neighbours and axis are those of one of them. Only the defect's own atoms, those with the most spin and the most strongly coupled are given, and none that lies nearly as close to the defect's image in the next cell. The values are for one frozen structure, whose spin can be gathered on fewer atoms than ESR finds. A real centre that hops or tunnels between like distortions shows their average, and one on another of the host's sites may differ.", "approximate_point_group": "C2h", "shells": [{"nucleus": "²⁵Mg", "count": 1, "role": "the defect's own", "place_Å": "0.00 0.00 0.00", "from_the_nearest_atom_with_the_most_spin_Å": 2.08, "neighbours": "6 C at 2.06 to 2.09 Å", "spin_on_each_atom": {"HSE06": 0.111, "DD-PBE0": 0.115, "r²SCAN": 0.108, "PBEsol": 0.128}, "spin_in_its_sphere_in_HSE06": {"s": -0.011, "p": 0.02, "d": 0.049}, "isotropic_a_MHz": {"HSE06": 9.71, "DD-PBE0": 8.37, "r²SCAN": 7.01, "PBEsol": 3.94}, "axial_b_MHz": {"HSE06": -1.94, "DD-PBE0": -1.89, "r²SCAN": -1.8, "PBEsol": -1.77}, "principal_values_in_HSE06_MHz": [11.9, 11.4, 5.83], "axis_of_b_in_HSE06": "0.71 0.00 0.71", "quadrupole_coupling_eQVzz/h_MHz": {"HSE06": 25.4, "DD-PBE0": 24.8, "r²SCAN": 24.4, "PBEsol": 23.0}, "η_in_HSE06": 0.49}, {"nucleus": "¹³C", "count": 4, "role": "the one with the most spin in HSE06", "place_Å": "-1.41 -1.44 -0.53", "neighbours": "3 C at 1.49 to 1.51 Å and 1 Mg at 2.09 Å", "spin_on_each_atom": {"HSE06": 0.42, "DD-PBE0": 0.41, "r²SCAN": 0.408, "PBEsol": 0.378}, "spin_in_its_sphere_in_HSE06": {"s": 0.028, "p": 0.261}, "isotropic_a_MHz": {"HSE06": 48.0, "DD-PBE0": 44.8, "r²SCAN": 51.2, "PBEsol": 37.1}, "core's_part_of_a_in_HSE06_MHz": -18.2, "axial_b_MHz": {"HSE06": 16.0, "DD-PBE0": 15.6, "r²SCAN": 16.0, "PBEsol": 14.2}, "principal_values_in_HSE06_MHz": [80.0, 32.1, 31.9], "axis_of_b_in_HSE06": "0.59 0.55 0.59"}, {"nucleus": "¹³C", "count": 2, "place_Å": "-1.41 0.54 1.40", "from_the_nearest_atom_with_the_most_spin_Å": 2.77, "neighbours": "3 C at 1.50 to 1.51 Å and 1 Mg at 2.06 Å", "spin_on_each_atom": {"HSE06": 0.24, "DD-PBE0": 0.238, "r²SCAN": 0.236, "PBEsol": 0.228}, "spin_in_its_sphere_in_HSE06": {"s": 0.017, "p": 0.149}, "isotropic_a_MHz": {"HSE06": 29.3, "DD-PBE0": 27.5, "r²SCAN": 29.3, "PBEsol": 22.9}, "core's_part_of_a_in_HSE06_MHz": -10.3, "axial_b_MHz": {"HSE06": 9.26, "DD-PBE0": 9.13, "r²SCAN": 9.28, "PBEsol": 8.5}, "principal_values_in_HSE06_MHz": [47.9, 20.1, 20.1], "axis_of_b_in_HSE06": "-0.57 0.59 0.57"}, {"nucleus": "¹³C", "count": 4, "place_Å": "-2.24 1.34 -3.12", "from_the_nearest_atom_with_the_most_spin_Å": 2.42, "neighbours": "4 C at 1.54 to 1.55 Å", "spin_on_each_atom": {"HSE06": 0.03, "DD-PBE0": 0.03, "r²SCAN": 0.032, "PBEsol": 0.03}, "spin_in_its_sphere_in_HSE06": {"s": 0.004, "p": 0.02}, "isotropic_a_MHz": {"HSE06": 7.96, "DD-PBE0": 7.76, "r²SCAN": 8.73, "PBEsol": 7.22}, "core's_part_of_a_in_HSE06_MHz": -1.29, "axial_b_MHz": {"HSE06": 1.43, "DD-PBE0": 1.43, "r²SCAN": 1.5, "PBEsol": 1.39}, "principal_values_in_HSE06_MHz": [10.8, 6.54, 6.51], "axis_of_b_in_HSE06": "0.59 -0.50 0.63"}, {"nucleus": "¹³C", "count": 4, "place_Å": "-0.45 3.13 -3.12", "from_the_nearest_atom_with_the_most_spin_Å": 2.41, "neighbours": "4 C at 1.53 to 1.55 Å", "spin_on_each_atom": {"HSE06": 0.025, "DD-PBE0": 0.025, "r²SCAN": 0.027, "PBEsol": 0.026}, "spin_in_its_sphere_in_HSE06": {"s": 0.004, "p": 0.017}, "isotropic_a_MHz": {"HSE06": 6.95, "DD-PBE0": 6.82, "r²SCAN": 7.77, "PBEsol": 6.52}, "core's_part_of_a_in_HSE06_MHz": -1.12, "axial_b_MHz": {"HSE06": 1.19, "DD-PBE0": 1.19, "r²SCAN": 1.25, "PBEsol": 1.17}, "principal_values_in_HSE06_MHz": [9.33, 5.81, 5.73], "axis_of_b_in_HSE06": "0.50 -0.61 0.62"}, {"nucleus": "¹³C", "count": 4, "place_Å": "-2.25 3.14 -1.33", "from_the_nearest_atom_with_the_most_spin_Å": 2.41, "neighbours": "4 C at 1.53 to 1.55 Å", "spin_on_each_atom": {"HSE06": 0.025, "DD-PBE0": 0.025, "r²SCAN": 0.027, "PBEsol": 0.026}, "spin_in_its_sphere_in_HSE06": {"s": 0.003, "p": 0.017}, "isotropic_a_MHz": {"HSE06": 6.58, "DD-PBE0": 6.45, "r²SCAN": 7.31, "PBEsol": 6.07}, "core's_part_of_a_in_HSE06_MHz": -1.11, "axial_b_MHz": {"HSE06": 1.22, "DD-PBE0": 1.22, "r²SCAN": 1.29, "PBEsol": 1.2}, "principal_values_in_HSE06_MHz": [9.03, 5.39, 5.33], "axis_of_b_in_HSE06": "-0.60 0.63 -0.49"}, {"nucleus": "¹³C", "count": 4, "place_Å": "0.43 2.23 -2.22", "from_the_nearest_atom_with_the_most_spin_Å": 1.49, "neighbours": "4 C at 1.49 to 1.55 Å", "spin_on_each_atom": {"HSE06": -0.005, "DD-PBE0": -0.004, "r²SCAN": -0.006, "PBEsol": 0.001}, "spin_in_its_sphere_in_HSE06": {"s": -0.003, "p": -0.009}, "isotropic_a_MHz": {"HSE06": -5.33, "DD-PBE0": -4.88, "r²SCAN": -5.38, "PBEsol": -3.86}, "core's_part_of_a_in_HSE06_MHz": 0.54, "axial_b_MHz": {"HSE06": 0.41, "DD-PBE0": 0.42, "r²SCAN": 0.41, "PBEsol": 0.44}, "principal_values_in_HSE06_MHz": [-5.87, -5.61, -4.52], "axis_of_b_in_HSE06": "0.02 -0.69 0.73"}, {"nucleus": "¹³C", "count": 4, "place_Å": "-1.36 2.25 -0.45", "from_the_nearest_atom_with_the_most_spin_Å": 1.5, "neighbours": "4 C at 1.50 to 1.55 Å", "spin_on_each_atom": {"HSE06": 0.003, "DD-PBE0": 0.005, "r²SCAN": 0.003, "PBEsol": 0.009}, "spin_in_its_sphere_in_HSE06": {"s": -0.002, "p": -0.003}, "isotropic_a_MHz": {"HSE06": -4.47, "DD-PBE0": -4.02, "r²SCAN": -4.13, "PBEsol": -2.99}, "core's_part_of_a_in_HSE06_MHz": 0.05, "axial_b_MHz": {"HSE06": 0.61, "DD-PBE0": 0.62, "r²SCAN": 0.66, "PBEsol": 0.62}, "principal_values_in_HSE06_MHz": [-5.37, -4.79, -3.25], "axis_of_b_in_HSE06": "0.79 -0.59 -0.16"}], "zero_field_splitting": {"about": "It's for H = D(Sz² − S(S+1)/3) + E(Sx² − Sy²), and has only the electrons' magnetic dipole interaction, in one spin-polarised determinant. That leaves out spin–orbit coupling, which matters beside heavier atoms, or where two spins share one atom or a diatomic. It isn't corrected for spin contamination, which can change it by tens of per cent. A D or an E under about 150 MHz can be wholly the supercell's, and where E is near D/3, D's sign means little. Unless symmetry makes it zero, a small E beside a large D is rough, and is given only as a bound. It missed its check against 8 measured centres in diamond, SiC and h-BN: HSE06's median error in D's size was 42%, with 6 too large, and PBEsol's was 23%.", "D_MHz": {"HSE06": 610, "DD-PBE0": 574, "r²SCAN": 568, "PBEsol": 510}, "size_of_E_MHz": {"HSE06": 14, "DD-PBE0": 10, "r²SCAN": 1, "PBEsol": 18}, "axis_in_HSE06": "-0.71 0.01 0.71"}, "agreement_between_methods": {"about": "Each is against HSE06. The overlap is 1 − Σ|s − s′|/Σ(|s| + |s′|) over all atoms, and is 1 where their spins are the same. The counts and the mean are over the shells above that have a principal value of 5 MHz or more in HSE06, and the mean is of the changes' sizes, in the principal value whose axis lies nearest to that of HSE06's largest.", "DD-PBE0": {"overlap_of_the_atoms'_spins": 0.99, "shells_with_the_same_sign_of_a": "8 of 8", "same_strongest_shell": true, "mean_change_in_the_largest_principal_value_percent": 5}, "r²SCAN": {"overlap_of_the_atoms'_spins": 0.98, "shells_with_the_same_sign_of_a": "8 of 8", "same_strongest_shell": true, "mean_change_in_the_largest_principal_value_percent": 8}, "PBEsol": {"overlap_of_the_atoms'_spins": 0.94, "shells_with_the_same_sign_of_a": "8 of 8", "same_strongest_shell": true, "mean_change_in_the_largest_principal_value_percent": 19}}, "host_crystal": {"space_group": "Fd-3m", "primitive_cell_Å": ["0.0000 1.7799 -1.7799", "-1.7799 -1.7799 0.0000", "0.0000 1.7799 1.7799"], "supercell_matrix": [[-3, 0, 3], [-3, 0, -3], [-3, -6, -3]], "nearest_image_Å": 10.7}, "run_times": ["a rough start in PBEsol or PBEsol+U, an HSE06 relaxation, and the couplings in HSE06 and then in the three other methods, in VASP (215 atoms): 1,827 s on 16 vCPUs (AMD EPYC).", "a rough start in PBEsol or PBEsol+U and an HSE06 relaxation of the other state, in VASP (215 atoms): 1,764 s on 16 vCPUs (AMD EPYC)."]}